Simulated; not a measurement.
{"formula": "CsBaUCl6", "space_group": "P-31c", "property": "electric field gradients and quadrupole couplings", "method": {"name": "r²SCAN+U (U = 1 eV on uranium)", "program": "dft", "known_error": "In our tests on 74 crystals, none a known magnet or with a U, 83 quadrupole couplings lay typically 10% from the measured ones, but small ones can be far off, and in four salts with nearly degenerate d orbitals Fe's Mössbauer splittings were mostly 1.6 to 3 times too large."}, "notes": ["The gradients are for atoms at rest. Vzz is the tensor's principal value of largest size. A coupling is the size of eQVzz/h, for the isotope's tabulated quadrupole moment Q (Stone, IAEA, INDC(NDS)-0833, 2021).", "Spin–orbit coupling is left out, which can move the gradients at and beside U. In our tests it moved some heavy elements' by next to nothing, and Bi's in Bi₂Se₃ by over half.", "The gradients are those of the magnetic state, whose order, uneven filling of the orbitals or slight distortion can give a site a gradient or an asymmetry that the structure's symmetry forbids. Where it makes a site's atoms differ, the largest is given. An NQR line leaves out the hyperfine field of that order, which would split it.", "The remaining notes are on the crystal's structure and ground state.", "The ground state's moments on uranium are the spins alone, without the orbital moments that spin–orbit coupling brings. The real moments on uranium, and their order, may be quite different, or they may vanish.", "In our tests on UO₂, CeO₂ and CeF₃, the gap in r²SCAN+U was about 1 to 3 eV too narrow (against the measured gaps in Chen and Kaltsoyannis, J. Phys. Chem. C 126, 11426, 2022; Lukens et al., Chemical Science, 2023; and Itoh et al., Journal of Luminescence, 2009).", "With spin–orbit coupling a gap in r²SCAN+U is usually too narrow, so it needn't be nearer the real one than the gap without.", "r²SCAN+U can choose the wrong magnetic order, or give one to a crystal that really has none."], "caution": "Some of these results are doubtful; see the notes after them.", "values": {"sites": {"Cs": {"Vzz_1e21_V_per_m2": 1.18, "asymmetry": 0.0, "isotope": "133Cs", "quadrupole_coupling_size_MHz": 0.098, "highest_NQR_line_MHz": 0.021}, "Ba": {"Vzz_1e21_V_per_m2": 5.22, "asymmetry": 0.0, "isotope": "137Ba", "quadrupole_coupling_size_MHz": 29.8, "highest_NQR_line_MHz": 14.9}, "U": {"Vzz_1e21_V_per_m2": null}, "Cl": {"Vzz_1e21_V_per_m2": 2.55, "asymmetry": 0.86, "Vzz_axis": "towards a neighbouring U", "isotope": "35Cl", "quadrupole_coupling_size_MHz": 5.05, "highest_NQR_line_MHz": 2.82}}}, "structure": {"cell": {"a": 7.853, "c": 13.962}, "sites": [["Cs", "2b", 0, 0, 0], ["Ba", "2c", "1/3", "2/3", 0.25], ["U", "2d", "2/3", "1/3", 0.25], ["Cl", "12i", 0.028, 0.3875, 0.6384]], "relaxed_in": "r²SCAN+U (U = 1 eV on uranium)", "starting_structure": "a calculated one from the Alexandria database"}, "ground_state": {"method": "r²SCAN+U", "program": "dft", "energy_above_hull_meV_per_atom": 63, "magnetic_order": "ferromagnetic", "kind_of_order_is_decided_in_this_method": false}, "notes_on_the_results": {"notes": ["In 10²¹ V/m², Vzz comes out as +4.14 (asymmetry 0.00) at U. That isn't given as a value, since the f shell may be partly filled, and this calculation can't be relied on for which of its orbitals are filled.", "By Löwdin's projections, Cl's p orbital along the axis of Vzz holds 1.78 electrons, and the two across it 1.85 each on average. These counts move charge from anions to cations, so they compare only between sites with like neighbours, and to about 0.03 electron. In our tests an imbalance of under 0.2 electron followed the gradient poorly.", "Where the asymmetry is near 1, Vzz's sign and axis say little.", "The remaining notes are on the crystal's structure and ground state.", "The magnetic order is undecided, since the lowest states are too close to rank with confidence. The spins lie 7.9 Å or more apart and hardly couple, so they would be paramagnetic at all but the lowest temperatures.", "The electrons with a U may settle in several states, and this is the lowest that a search found in this cell."]}, "run_times": {"this_property": ["r²SCAN+U single point with electric field gradients (18 atoms, 75 k-points, spin-polarised): 22 s on 16 vCPUs (Intel Xeon).", "r²SCAN+U single point (18 atoms, 75 k-points, spin-polarised): 19 s on 16 vCPUs (AMD EPYC).", "Together these used 11 vCPU-minutes."]}}